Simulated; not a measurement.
{"formula": "Rb2LuSi4O10F", "space_group": "P2_1/m", "property": "pair of antisites", "of": {"defect": "two of Lu, Rb and Si on each other's sites", "charge": 0}, "method": {"name": "r²SCAN supercell, relaxed in a fixed cell", "program": "dft", "known_error": "It wasn't checked against measurement; in our tests larger cells changed it by up to 0.52 eV, and may change it by more where the two atoms aren't neighbours or leave their sites."}, "notes": ["Only the neutral defect was calculated, though in a crystal with a gap a charged one may cost less.", "An element's sites are numbered in the order in which the structure lists them.", "The remaining notes are on the crystal's structure and ground state.", "The gap in r²SCAN is typically 20 to 30% too narrow, by our tests."], "caution": "Some of these results are doubtful; see the notes after them.", "structure": {"cell": {"a": 11.683, "b": 8.537, "c": 11.854, "beta": 111.74}, "sites": [["Rb", "2e", 0.0021, 0.25, 0.4698], ["Rb", "2e", 0.0827, 0.25, 0.08], ["Rb", "2e", 0.4641, 0.25, 0.0302], ["Rb", "2e", 0.5551, 0.25, 0.4487], ["Lu", "4f", 0.2938, 0.0034, 0.7098], ["Si", "4f", 0.0172, 0.0688, 0.7542], ["Si", "4f", 0.224, 0.5675, 0.9638], ["Si", "4f", 0.2448, 0.0669, 0.3835], ["Si", "4f", 0.3866, 0.5625, 0.2281], ["O", "2e", 0.2775, 0.25, 0.3664], ["O", "2e", 0.5975, 0.25, 0.7836], ["O", "2e", 0.8183, 0.25, 0.0363], ["O", "2e", 0.9704, 0.25, 0.7466], ["O", "4f", 0.094, 0.0293, 0.8987], ["O", "4f", 0.096, 0.0335, 0.6734], ["O", "4f", 0.1054, 0.0419, 0.2831], ["O", "4f", 0.2563, 0.0239, 0.5166], ["O", "4f", 0.2734, 0.5039, 0.1044], ["O", "4f", 0.3204, 0.5394, 0.9011], ["O", "4f", 0.3418, 0.5345, 0.3424], ["O", "4f", 0.4903, 0.53, 0.7533], ["F", "2e", 0.3212, 0.25, 0.7498], ["F", "2e", 0.732, 0.25, 0.3228]], "relaxed_in": "r²SCAN", "starting_structure": "a measured one from the Crystallography Open Database"}, "values": {"energy_to_exchange_two_nearby_atoms_eV": null}, "ground_state": {"method": "r²SCAN", "program": "dft", "energy_above_hull_meV_per_atom": 0, "magnetic_order": "none"}, "notes_on_the_results": {"notes": ["Those differ slightly, which adds to the error of any difference between the runs, and can by itself fail a check.", "Its energy isn't settled. Of the 21 atoms over 5.0 Å away, it moves 1 by more than the 0.5 Å that is allowed. The largest such move is O's 0.53 Å, so the supercell may be too small for it, or the crystal unstable. In a supercell of 72 atoms that repeats every 8.5 Å, the calculation gave 4.05 eV for the exchange of Lu–Rb3 (3.97 Å). A lone swap's energy in this crystal may be very different, so nothing here counts as a value. A learned potential (PET-OMat) gave DFT its first guess. Rb2–Si3 (3.73 Å) doesn't count, since on relaxing one of the two atoms goes back to its own site."]}, "run_times": {"this_property": ["The learned potential PET-OMat, relaxations of a supercell with an antisite pair, 2 runs (72 atoms): 2.7 min (2 defect positions) and 4.7 min (39 defect positions) on 16 vCPUs.", "r²SCAN relaxation in a fixed cell, 19 runs (72 atoms, 9 k-points): from 23 s (6 steps) to 4.8 min (29 steps) on 16 vCPUs, summing to 30 min.", "r²SCAN single point, 35 runs (72 atoms): from 11 s (18 k-points) to 90 s (9 k-points, spin-polarised) on 16 vCPUs, summing to 34 min.", "r²SCAN single point (72 atoms, 9 k-points, spin-polarised): 7.0 min on 16 vCPUs (Intel Xeon).", "Together these used 21 vCPU-hours.", "Its runs, timed or not, include those on the perfect crystal."]}}